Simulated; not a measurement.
{"material": "HfO2 with Sc on 6.25% of the cation sites and compensating vacancies on 1.56% of the O sites, as a (001) film at -3% biaxial strain", "wanted": "its permittivity, stiffness and piezoelectric constants", "series": ["Fluorite oxides with 2 Sc on cation sites and 1 anion vacancy, in a cell of 32 formula units, as a (001) film at -3% strain: the host changes", "HfO2 with 2 X on cation sites and 1 anion vacancy, in a cell of 32 formula units, as a (001) film at -3% strain: the element X changes", "HfO2 with 2 Sc on cation sites and 1 anion vacancy, in a cell of 32 formula units, as a (001) film: the strain changes"], "method": "Plane-wave PAW DFT in our DFT code, at 0 K, in a neutral periodic cell of 32 formula units, Hf30Sc2O63, with a smooth cutoff centred at 570 eV (510 in HSE06). Structures were searched with the learned potential PET-MAD, and relaxed on the forces of r²SCAN+rVV10. The cations are in one fixed quasi-random arrangement. Vacancies and guest anions are on the lowest sites that a search of each stress-free phase found. The search for the tetragonal phase leans against forms in which Hf and Zr lose their eighth bond, so such a form can lie lower. The film is a bulk cell with no surfaces, whose plane is held at this strain from the same composition's stress-free polar phase (positive is tensile). It can stretch and shear out of that plane. The other phases are clamped to that plane, each in the lowest of the orientations that fit it best. One that wasn't found may last in an orientation that fits less well. Values in r²SCAN, PBEsol and LDA are each relaxed again in that functional, on its own lattice. Gaps are between the last filled and the first empty level on four k-points that include Γ, after a search for lower electronic states, and HSE06's are on the r²SCAN+rVV10 structures. Optical permittivities and Born charges are by perturbation theory, on k-points that our DFT code refines. The ions' harmonic response, the stiffness and the Berry phases are by finite differences on the k-point (¼, ¼, ¼).", "definitions": "Permittivities are relative and at fixed strain, stiffnesses are at fixed field, and piezoelectric constants are the proper ones. All are those of one domain, with no part from moving walls, hopping defects or a change of phase. Axes 1, 2 and 3 are x, y and z, which lie along or near each cell's a, b and c. In the polar phase a is the long axis, and c points along the polarisation as counted from the fluorite structure. The tetragonal phase has a cell like the fluorite's, and its fourfold axis is that of its largest shift, which is usually a. d33f is along the normal of the film, with the plane across it clamped. A mean is a third of the trace. Stiffnesses are the slopes of the stress in the strained state, and C13 is that of σ3. The effective polar frequency is that at which one vibration with all the Born charges' strength would give the ions' part of the permittivity. The shifts are means along axis 3, for a field or a strain along it, and linearity is tested only there. Coordinations are Hoppe's effective ones.", "known_errors": ["Mean errors of r²SCAN+rVV10 against measurements at room temperature, with marks that were set beforehand: monoclinic and polar fluorites' static permittivity, 17% on 4 values (mark 25%); bulk yttria-stabilised zirconia's static permittivity, 21% on 4 values (mark 20%) and 44% on 1 change with doping, which misses; doped tetragonal and cubic films' static permittivity, 41% on 6 values (mark 25%), which misses; yttria-stabilised zirconia's optical permittivity, 9% on 1 value (mark 10%).", "For HfO2 and its alloys alone, the sizes were off by these amounts: static permittivity −31 to +145% (8 values).", "For ZrO2 and its alloys alone, the sizes were off by these amounts: static permittivity −11 to +27% (6 values); optical permittivity +9% (1 value).", "Laboratories differ by up to about half on these permittivities. Stiffnesses, piezoelectric constants, strained films and uncompensated vacancies weren't checked against measurements.", "Against denser k-meshes, in one or two doped cells, the semilocal permittivities, stiffnesses and e33 moved by 0.2% at most, and the shears' e by under 2%, but the one k-point splits tetragonal HfO2's two equal principal values by up to 6%.", "In 16 polar cells VASP, along our DFT code's patterns of shifts, differed on average by 2.9% in the ions' part of ε33, 3.7% in e33 and 0.6% in C33.", "In 3 doped hafnias, the standard deviation between two or three quasi-random arrangements was 0 to 2% in the monoclinic phase's mean static permittivity, 1 to 5% in the polar one's, 18 to 39% in the tetragonal one's and 7 to 43% in e33.", "In 5 doped zirconias, the standard deviation between two or three quasi-random arrangements was 0 to 1% in the monoclinic phase's mean static permittivity, 1 to 10% in the polar one's, 2 to 7% in the tetragonal one's and 3 to 32% in e33."], "doubts": ["Some of these results are doubtful; see the notes after them."], "phases": {"polar orthorhombic (Pca2₁)": {"mean_static_permittivity": {"r²SCAN+rVV10": 19.1, "r²SCAN": 19.5, "PBEsol": 20.3, "LDA": 19.5}, "static_permittivity_normal_to_the_film": {"r²SCAN+rVV10": 21.0, "r²SCAN": 21.4, "PBEsol": 21.9, "LDA": 21.0}, "static_permittivity_11_22_33": {"r²SCAN+rVV10": [16.8, 19.4, 21.0], "r²SCAN": [17.2, 19.8, 21.4], "PBEsol": [17.9, 21.0, 21.9], "LDA": [17.2, 20.3, 21.0]}, "mean_optical_permittivity": {"r²SCAN+rVV10": 4.73, "r²SCAN": 4.7, "PBEsol": 5.13, "LDA": 5.16}, "e33_C_per_m2": {"r²SCAN+rVV10": -0.38, "r²SCAN": -0.2, "PBEsol": -0.31, "LDA": -0.5}, "e31_C_per_m2": {"r²SCAN+rVV10": -0.5, "r²SCAN": -0.58, "PBEsol": -0.48, "LDA": -0.36}, "e32_C_per_m2": {"r²SCAN+rVV10": -1.53, "r²SCAN": -1.46, "PBEsol": -1.47, "LDA": -1.5}, "e15_C_per_m2": {"r²SCAN+rVV10": 0.06, "r²SCAN": 0.03, "PBEsol": 0.07, "LDA": 0.11}, "e24_C_per_m2": {"r²SCAN+rVV10": 0.82, "r²SCAN": 0.82, "PBEsol": 0.86, "LDA": 0.91}, "d33f_pm_per_V": {"r²SCAN+rVV10": -0.83, "r²SCAN": -0.45, "PBEsol": -0.71, "LDA": -1.09}, "C11_C22_C33_GPa": {"r²SCAN+rVV10": [487, 416, 453], "r²SCAN": [478, 417, 452], "PBEsol": [464, 396, 434], "LDA": [492, 414, 456]}, "C23_C13_C12_GPa": {"r²SCAN+rVV10": [168, 156, 228], "r²SCAN": [166, 150, 220], "PBEsol": [163, 152, 219], "LDA": [173, 168, 238]}, "C44_C55_C66_GPa": {"r²SCAN+rVV10": [96, 107, 153], "r²SCAN": [95, 103, 150], "PBEsol": [88, 100, 144], "LDA": [91, 107, 151]}, "gap_eV": {"r²SCAN+rVV10": 3.81, "r²SCAN": 3.91, "PBEsol": 3.43, "LDA": 3.36, "HSE06": 4.98}, "lattice_constants_A": {"r²SCAN+rVV10": [5.067, 4.868, 5.159], "r²SCAN": [5.083, 4.879, 5.172], "PBEsol": [5.064, 4.867, 5.16], "LDA": [5.019, 4.827, 5.119]}, "what_explains_them_in_r²SCAN+rVV10": {"angles_deg": [89.8, 89.8, 90.0], "volume_per_cation_site_A3": 31.82, "density_g_per_cm3": 10.524, "by_element": {"Sc": {"coordination": 6.2, "bond_A": 2.107, "bader_charge_e": 2.1, "mean_born_charge_e": 3.91, "shift_against_O_pm_per_MV_per_cm": 0.83, "shift_against_O_pm_per_percent_of_strain": -0.65}, "Hf": {"coordination": 6.7, "bond_A": 2.104, "bader_charge_e": 2.72, "mean_born_charge_e": 5.19, "shift_against_O_pm_per_MV_per_cm": 0.64, "shift_against_O_pm_per_percent_of_strain": -0.53}, "O": {"coordination": 3.4, "bond_A": 2.102, "bader_charge_e": -1.36, "mean_born_charge_e": -2.59}}, "mean_stress_in_the_plane_GPa": -15.8, "anions'_mean_polar_shift_A": 0.291, "vacancies'_and_guest_anions'_sites": [{"what": "anion vacancy", "bonded_sites": ["Hf", "Hf", "Sc"], "nearest_dopant_A": 2.0}], "effective_polar_frequency_per_cm": 336, "ions'_part_of_the_permittivity_33": {"linear": 16.3, "between fields of ±1 MV/cm": 16.3}, "with_the_ions_clamped": {"e33_C_per_m2": 0.65, "C33_GPa": 477}, "ions'_part_of_e33_C_per_m2": {"linear": -1.03, "between strains of ±0.5%": -1.03}}}, "tetragonal (P4₂/nmc)": {"orientation": "It has its fourfold axis along the film's normal.", "mean_static_permittivity": {"r²SCAN+rVV10": 44.7, "r²SCAN": 30.4, "PBEsol": 47.8, "LDA": 37.1}, "static_permittivity_normal_to_the_film": {"r²SCAN+rVV10": 17.5, "r²SCAN": 18.5, "PBEsol": 18.7, "LDA": 18.8}, "static_permittivity's_principal_values": {"r²SCAN+rVV10": [17.5, 51.9, 64.8], "r²SCAN": [18.5, 32.5, 40.2], "PBEsol": [18.7, 55.4, 69.3], "LDA": [18.8, 42.2, 50.4]}, "mean_optical_permittivity": {"r²SCAN+rVV10": 4.75, "r²SCAN": 4.68, "PBEsol": 5.17, "LDA": 5.21}, "gap_eV": {"r²SCAN+rVV10": 4.48, "r²SCAN": 4.65, "PBEsol": 4.02, "LDA": 4.02, "HSE06": 5.65}, "lattice_constants_A": {"r²SCAN+rVV10": [5.067, 4.868, 5.199], "r²SCAN": [5.083, 4.879, 5.245], "PBEsol": [5.064, 4.867, 5.191], "LDA": [5.019, 4.827, 5.127]}, "share_of_Hf_and_Zr_with_eight_bonds_of_those_that_vacancies_allow": {"r²SCAN+rVV10": 1.0, "r²SCAN": 0.57, "PBEsol": 1.0, "LDA": 1.0}, "what_explains_them_in_r²SCAN+rVV10": {"volume_per_cation_site_A3": 32.06, "density_g_per_cm3": 10.443, "by_element": {"Sc": {"coordination": 6.4, "bond_A": 2.145, "bader_charge_e": 2.12, "mean_born_charge_e": 3.96, "shift_against_O_pm_per_MV_per_cm": 0.54}, "Hf": {"coordination": 6.6, "bond_A": 2.123, "bader_charge_e": 2.73, "mean_born_charge_e": 5.26, "shift_against_O_pm_per_MV_per_cm": 0.46}, "O": {"coordination": 3.4, "bond_A": 2.124, "bader_charge_e": -1.37, "mean_born_charge_e": -2.63}}, "mean_stress_in_the_plane_GPa": -9.7, "anions'_mean_tetragonal_shift_along_a_b_c_A": [0.0, 0.0, 0.24], "vacancies'_and_guest_anions'_sites": [{"what": "anion vacancy", "bonded_sites": ["Hf", "Hf", "Hf", "Sc"], "nearest_dopant_A": 2.0}], "effective_polar_frequency_per_cm": 201, "ions'_part_of_the_permittivity_33": {"linear": 12.9, "between fields of ±1 MV/cm": 12.9}}}, "monoclinic (P2₁/c)": {"orientation": "It has its long axis (when stress-free) along the film's normal and its twofold axis in the film's plane.", "mean_static_permittivity": {"r²SCAN+rVV10": 16.1, "r²SCAN": 16.4, "PBEsol": 17.0, "LDA": 16.3}, "static_permittivity_normal_to_the_film": {"r²SCAN+rVV10": 14.4, "r²SCAN": 14.6, "PBEsol": 15.0, "LDA": 14.3}, "static_permittivity's_principal_values": {"r²SCAN+rVV10": [13.9, 16.8, 17.7], "r²SCAN": [14.1, 17.2, 18.0], "PBEsol": [14.6, 17.7, 18.7], "LDA": [14.0, 17.0, 18.0]}, "mean_optical_permittivity": {"r²SCAN+rVV10": 4.6, "r²SCAN": 4.56, "PBEsol": 4.98, "LDA": 5.01}, "gap_eV": {"r²SCAN+rVV10": 4.04, "r²SCAN": 4.12, "PBEsol": 3.64, "LDA": 3.56, "HSE06": 5.24}, "lattice_constants_A": {"r²SCAN+rVV10": [5.067, 4.868, 5.378], "r²SCAN": [5.083, 4.879, 5.41], "PBEsol": [5.064, 4.867, 5.391], "LDA": [5.019, 4.827, 5.337]}, "what_explains_them_in_r²SCAN+rVV10": {"angles_deg": [97.7, 90.0, 90.0], "volume_per_cation_site_A3": 32.87, "density_g_per_cm3": 10.187, "by_element": {"Sc": {"coordination": 6.0, "bond_A": 2.092, "bader_charge_e": 2.1, "mean_born_charge_e": 3.9, "shift_against_O_pm_per_MV_per_cm": 0.5}, "Hf": {"coordination": 6.6, "bond_A": 2.096, "bader_charge_e": 2.71, "mean_born_charge_e": 5.13, "shift_against_O_pm_per_MV_per_cm": 0.38}, "O": {"coordination": 3.4, "bond_A": 2.096, "bader_charge_e": -1.36, "mean_born_charge_e": -2.56}}, "mean_stress_in_the_plane_GPa": -14.8, "vacancies'_and_guest_anions'_sites": [{"what": "anion vacancy", "bonded_sites": ["Hf", "Hf", "Sc"], "nearest_dopant_A": 2.0}], "effective_polar_frequency_per_cm": 371, "ions'_part_of_the_permittivity_33": {"linear": 9.9, "between fields of ±1 MV/cm": 9.9}}}}, "changes": {"from": "HfO2 with Sc on 6.25% of the cation sites and compensating vacancies on 1.56% of the O sites, as a (001) film at 0% biaxial strain", "the polar phase's static permittivity normal to the film": {"r²SCAN+rVV10": -0.7, "r²SCAN": -0.9, "PBEsol": -0.8, "LDA": -0.4, "methods_agree_on_the_sign": "yes"}, "the polar phase's e33, in C/m²": {"r²SCAN+rVV10": 0.87, "r²SCAN": 0.93, "PBEsol": 0.89, "LDA": 0.83, "methods_agree_on_the_sign": "yes"}, "the polar phase's d33 with its plane clamped, in pm/V": {"r²SCAN+rVV10": 2.25, "r²SCAN": 2.35, "PBEsol": 2.38, "LDA": 2.21, "methods_agree_on_the_sign": "yes"}, "the monoclinic phase's static permittivity normal to the film, with its long axis (when stress-free) along the film's normal and its twofold axis in the film's plane": {"r²SCAN+rVV10": -0.3, "r²SCAN": -0.4, "PBEsol": -0.4, "LDA": -0.3, "methods_agree_on_the_sign": "yes"}}, "r²SCAN+rVV10_structure_of_the_polar_phase": {"cell_A": [[10.135, 0.0, 0.0], [0.0, 9.736, 0.0], [0.042, 0.028, 10.318]], "fractional_positions": {"Sc": "0.9842 0.9937 0.9983; 0.7739 0.4728 0.7410", "Hf": "0.9821 0.9896 0.5028; 0.0143 0.7597 0.7545; 0.0182 0.7616 0.2509; 0.9799 0.4900 0.9987; 0.9830 0.4897 0.4993; 0.0179 0.2582 0.7509; 0.0182 0.2592 0.2483; 0.7669 0.9866 0.7504; 0.7698 0.9931 0.2518; 0.7424 0.7673 0.0158; 0.7339 0.7587 0.4991; 0.7679 0.4897 0.2523; 0.7351 0.2591 0.0015; 0.7335 0.2584 0.4990; 0.4844 0.9896 0.9947; 0.4824 0.9934 0.4965; 0.5005 0.7654 0.7393; 0.5160 0.7607 0.2491; 0.4867 0.4899 0.0018; 0.4847 0.4875 0.5018; 0.5194 0.2612 0.7517; 0.5168 0.2606 0.2495; 0.2609 0.9926 0.7501; 0.2665 0.9900 0.2476; 0.2302 0.7618 0.0012; 0.2295 0.7594 0.4989; 0.2690 0.4886 0.7512; 0.2675 0.4903 0.2498; 0.2316 0.2610 0.0021; 0.2326 0.2606 0.4995", "O": "0.8658 0.8509 0.8781; 0.8768 0.8465 0.6274; 0.8719 0.8517 0.3777; 0.8802 0.8529 0.1319; 0.9114 0.5962 0.8243; 0.8136 0.5838 0.5623; 0.9371 0.5867 0.3171; 0.8129 0.5873 0.0710; 0.8755 0.3440 0.8756; 0.8812 0.3468 0.6239; 0.8710 0.3508 0.3749; 0.8800 0.3535 0.1257; 0.9373 0.0815 0.8047; 0.8103 0.0824 0.5659; 0.9368 0.0881 0.3213; 0.8150 0.0883 0.0710; 0.6220 0.8627 0.8701; 0.6260 0.8976 0.6243; 0.6202 0.8978 0.3746; 0.6301 0.9034 0.1250; 0.5696 0.6578 0.5781; 0.6861 0.6647 0.3162; 0.5691 0.6636 0.0655; 0.6260 0.4027 0.8748; 0.6296 0.3935 0.6240; 0.6207 0.3990 0.3755; 0.6304 0.3978 0.1265; 0.6824 0.1549 0.8247; 0.5629 0.1629 0.5673; 0.6854 0.1647 0.3172; 0.5619 0.1637 0.0649; 0.3646 0.8523 0.8718; 0.3740 0.8552 0.6206; 0.3695 0.8510 0.3732; 0.3824 0.8520 0.1216; 0.4482 0.5876 0.8172; 0.3187 0.5908 0.5719; 0.4370 0.5875 0.3194; 0.3167 0.5884 0.0670; 0.3737 0.3519 0.8758; 0.3801 0.3507 0.6261; 0.3716 0.3521 0.3761; 0.3792 0.3514 0.1259; 0.4398 0.0802 0.8106; 0.3117 0.0868 0.5647; 0.4372 0.0861 0.3148; 0.3166 0.0850 0.0618; 0.1185 0.8971 0.8747; 0.1268 0.8975 0.6260; 0.1205 0.9002 0.3763; 0.1319 0.8963 0.1272; 0.1831 0.6596 0.8175; 0.0637 0.6616 0.5700; 0.1864 0.6628 0.3188; 0.0622 0.6631 0.0666; 0.1210 0.4016 0.8751; 0.1314 0.3998 0.6263; 0.1212 0.3986 0.3746; 0.1296 0.4021 0.1251; 0.1890 0.1669 0.8179; 0.0636 0.1642 0.5653; 0.1889 0.1649 0.3145; 0.0663 0.1646 0.0689"}}, "notes_on_the_results": {"doubts": ["In r²SCAN the tetragonal cell has distorted with the cell's own period, and only 57% of the Hf and Zr that could have eight bonds keep them. That can halve its permittivity. The other methods are in a less distorted form."]}, "run_times": ["one phase's search with PET-MAD, and its r²SCAN+rVV10 relaxations in our DFT code, 3 runs (95 atoms): 795 to 1,087 s each on 4 vCPUs (AMD EPYC).", "one phase's search with PET-MAD, and its r²SCAN+rVV10 relaxations in our DFT code, 3 runs (95 atoms): 920 to 1,996 s each on 8 vCPUs (AMD EPYC).", "one phase's r²SCAN+rVV10 relaxations in our DFT code as a clamped film, with starts and steps from PET-MAD, 3 runs (95 atoms): 258 to 549 s each on 8 vCPUs (AMD EPYC 9755).", "r²SCAN+rVV10 relaxations and responses to fields and strains, for 3 phases, in our DFT code (95 atoms): 5,966 s on 16 vCPUs (Intel Xeon).", "the phases relaxed again in r²SCAN, in our DFT code, with steps from PET-MAD (95 atoms): 448 s on 8 vCPUs (AMD EPYC 9755).", "r²SCAN relaxations and responses to fields and strains, for 3 phases, in our DFT code (95 atoms): 6,253 s on 8 vCPUs (Intel Xeon).", "the phases relaxed again in PBEsol, in our DFT code, with steps from PET-MAD (95 atoms): 192 s on 8 vCPUs (AMD EPYC 9755).", "PBEsol relaxations and responses to fields and strains, for 3 phases, in our DFT code (95 atoms): 1,918 s on 16 vCPUs (AMD EPYC).", "the phases relaxed again in LDA, in our DFT code, with steps from PET-MAD (95 atoms): 273 s on 8 vCPUs (AMD EPYC 9755).", "LDA relaxations and responses to fields and strains, for 3 phases, in our DFT code (95 atoms): 1,475 s on 16 vCPUs (AMD EPYC).", "HSE06 single points in our DFT code, with a search for lower electronic states (95 atoms): 3,665 s on 16 vCPUs (Intel Xeon)."]}